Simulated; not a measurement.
{"formula": "Ba2CuSi2O7", "space_group": "C2/c", "property": "effective masses", "method": {"name": "r²SCAN without spin–orbit coupling or phonons, as the bare bands' conductivity masses, averaged over each edge's carriers at 300 K", "program": "The DFT code and BoltzTraP2 26.3.1", "known_error": "We have no test on magnets or on bands as narrow as its electrons' and holes', whose masses depend strongly on the functional, and whose real carriers often hop as small polarons."}, "notes": ["A carrier's mass is the harmonic mean over directions.", "The distance to the next band is the least at one k-point, among the states within 0.1 eV of the edge.", "The moments are held in their order, which a real crystal may have lost at 300 K. Another order, even of nearly the same energy, can halve or double a heavy mass.", "Values are capped at 50 mₑ. A heavier mass is only rough, and the interpolation's noise can make it far too light.", "Coordinates of k are in the reciprocal axes of the conventional cell.", "The remaining notes are on the crystal's structure and ground state.", "A real form can lie above another if it is made at high pressure or temperature. DFT can also misrank two forms, as r²SCAN puts rutile above anatase, and hcp Co above bcc.", "r²SCAN can choose the wrong magnetic order, or give one to a crystal that really has none."], "caution": "Some of these results are doubtful; see the notes after them.", "structure": {"cell": {"a": 8.64, "b": 10.428, "c": 8.48, "beta": 109.4}, "sites": [["Ba", "8f", 0.23, 0.0433, 0.4692], ["Cu", "4e", 0, 0.7419, 0.25], ["Si", "8f", 0.1155, 0.2679, 0.1421], ["O", "4e", 0, 0.3258, 0.25], ["O", "8f", 0.0494, 0.3432, 0.9648], ["O", "8f", 0.1006, 0.1147, 0.1317], ["O", "8f", 0.2026, 0.1807, 0.7486]], "relaxed_in": "r²SCAN", "starting_structure": "a calculated one from the Materials Project"}, "values": {"electron_mass_mₑ": 20, "electron_masses_by_direction_mₑ": {"along a": 8.9, "along b": 46, "normal to the ab plane": "over 50"}, "electron_density_of_states_mass_mₑ": 14, "effective_density_of_conduction_states_at_300_K_per_cm3": 1.3e+21, "conduction_bottom_at": "Γ", "distance_to_the_next_conduction_band_of_its_spin_eV": 2.8, "hole_mass_mₑ": 7.3, "hole_masses_by_direction_mₑ": {"at 10° from [101]": 3.5, "at 11° from [10−1]": 8.3, "along b": "over 50"}, "hole_density_of_states_mass_mₑ": 14, "effective_density_of_valence_states_at_300_K_per_cm3": 1.2e+21, "valence_top_at": "zone-boundary point k = (0, 1, 0)", "distance_to_the_next_valence_band_of_its_spin_eV": 0.0}, "ground_state": {"method": "r²SCAN", "program": "dft", "energy_above_hull_meV_per_atom": 34, "magnetic_order": "antiferromagnetic"}, "notes_on_the_results": {"notes": ["Electrons, whose edge lies at Γ: 8.94 mₑ along a, 46.2 along b and 72 normal to the ab plane, with a harmonic mean of 20.3. Their density-of-states mass, with all bands and valleys, is 13.8 mₑ. At the edge's own wavevector, the next band of its spin lies 2.80 eV higher. Among the states within 0.1 eV of the edge, that vertical distance is no smaller.", "The valence band comes within 0.02 eV of its top at Γ too.", "Holes, whose edge lies at the zone-boundary point k = (0, 1, 0): 3.47 mₑ at 10° from [101], 8.29 at 11° from [10−1] and 760 along b, with a harmonic mean of 7.32. Their band comes within 0.02 eV of that edge at Γ, where the gap counts as direct. Their density-of-states mass, with all bands and valleys, is 13.5 mₑ. At the edge's own wavevector, the next band of its spin lies 0.01 eV lower. Among the states within 0.1 eV of the edge, that vertical distance falls to zero.", "HSE06 puts the conduction bottom at zone-boundary point k = (0, 0, 0.5), so the electrons' masses may differ from these.", "The gap of these bands, 1.44 eV, is well under HSE06's, 3.92, but HSE06 can overstate the gaps of such compounds, so either may be the nearer.", "The remaining notes are on the crystal's structure and ground state.", "Another structure of this formula, a measured one (COD 9014399) in space group P-42_1m, lies 10 meV per atom below the crystal.", "Without a U, the gap in r²SCAN of a compound with moments on an open d shell can be several times too narrow."]}, "run_times": {"this_property": ["r²SCAN single point with band energies, 6 runs (24 atoms, 120 k-points, spin-polarised): from 24 s (bands at 1 k-point) to 2.4 min (bands at 320 k-points) on 16 vCPUs (AMD EPYC), summing to 10 min.", "BoltzTraP2, band interpolation and Boltzmann transport (24 atoms, 12 bands, 493 irreducible k-points): 8 s on 4 vCPUs (AMD EPYC).", "Together these used 2.8 vCPU-hours."]}}